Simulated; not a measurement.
{"material": "amorphous Al₆₀Si₂₂Hf₁₈ oxynitride with 46% N", "family": "amorphous high-κ oxides", "design": {"base": "Al", "second": "Hf", "second_percent": 18, "third": "Si", "third_percent": 22, "fourth": null, "fourth_percent": 0, "nitrogen": 46}, "nominal_atomic_percent": {"Al": 25.19, "Hf": 7.56, "N": 26.69, "O": 31.33, "Si": 9.24}, "method": "One cell of this glass, which learned potentials quenched from the melt and DFT then relaxed. One cell's values scatter about the glass's. Springs kept the hot anions from pairing. So fast a quench leaves more disorder than a real glass has, and the composition may really crystallise or unmix. VASP then calculated the cells in r²SCAN+rVV10 at one k-point, without spin. A cell counts as relaxed if no force is over 0.15 eV/Å. A learned potential proposes how the ions follow a strain or a field, and directions in which it slides are pinned. That can leave one cell's modulus a fifth too high. The moduli are Voigt's averages, an upper bound. Neighbours are counted within 1.32 times the cation's usual distance to its three nearest anions, and their means are over the cations. The mean bond length averages each kind of bond's median. The formation energy is from the elements' crystals and molecules, whose runs had their own cutoff and k-meshes, with no correction. The electrons' responses are plain r²SCAN's. The spectrum is of independent electrons on a finer mesh, with the empty bands raised by HSE06's shift. Tauc's line is fitted where α is 30,000 to 200,000 per cm, and no gap is given where it ends well below the cells' lowest transitions. The index is at 633 nm, from ε∞ in a finite field, with that spectrum's dispersion.", "check_against_measurements": {"summary": "Against measurements on dense films and bulk glasses of oxides and oxynitrides, this method's mean error, and its root-mean-square error in a change, were: density 1% low and 5% (45 cases); Young's modulus 18% low and 21% (29 cases); index 1% high and 3% (34 cases); dielectric constant κ 3% low and 37% (76 cases); Tauc gap 13% low and 23% (31 cases, and 1 with no value). Over amorphous materials of all sorts, they were 1% high and 2% for 50 bond lengths, and 1% high and 13% for 53 coordination numbers. No formation energy or thermal conductivity was compared.", "properties": {"density": {"bar": "met", "least_change_taken_as_resolved": "12%"}, "Young's modulus": {"bar": "missed, with an error in a change of 21% (23% among films), against a bar of 11% and 64% for predicting no change", "least_change_taken_as_resolved": "26%"}, "refractive index": {"bar": "missed, with an error in a change of 4.1% among films, against a bar of 3.5% and 19% for predicting no change", "least_change_taken_as_resolved": "7%"}, "dielectric constant κ": {"bar": "missed, with an error in a change of 37% (45% among films), against a bar of 15% and 90% for predicting no change", "least_change_taken_as_resolved": "57%"}, "Tauc gap": {"bar": "missed, with an error in a change of 23%, against a bar of 9% and 39% for predicting no change", "least_change_taken_as_resolved": "26%"}, "mean bond length": {"bar": "missed, with an error in a change of 2.7% among films, against a bar of 2% and 22% for predicting no change", "least_change_taken_as_resolved": "4%"}, "mean coordination number": {"bar": "missed, with an error in a change of 13% (15% among films), against a bar of 10% and 69% for predicting no change", "least_change_taken_as_resolved": "17%"}}}, "atoms_in_the_cell": {"Al": 25, "Hf": 8, "N": 27, "O": 31, "Si": 9}, "density_g_per_cm3": 4.674, "youngs_modulus_gpa": 162.765, "mean_coordination": 4.571, "mean_bond_length_angstrom": 1.901, "formation_energy_ev_per_atom": -2.302, "static_dielectric_constant": 11.569, "refractive_index": 1.989, "tauc_gap_ev": 3.385, "bulk_modulus_gpa": 122.524, "shear_modulus_gpa": 63.65, "electronic_dielectric_constant": 3.827, "hse06_gap_between_levels_at_gamma_ev": 3.665, "failures": [], "structure_from_the_learned_potential": {"cubic_cell_side_angstrom": 10.459, "positions_angstrom": {"Al": [[10.41, 1.984, 2.587], [4.933, 3.485, 2.387], [1.873, 2.901, 7.475], [4.833, 9.327, 8.007], [0.933, 8.202, 1.031], [1.144, 5.358, 9.193], [1.187, 0.238, 8.206], [6.127, 7.879, 9.857], [9.742, 0.326, 0.164], [6.217, 8.733, 2.679], [0.317, 2.779, 10.301], [3.611, 6.913, 10.109], [2.748, 1.371, 2.008], [5.798, 4.545, 10.03], [8.425, 1.064, 5.02], [9.066, 6.208, 7.036], [8.903, 6.921, 2.153], [6.072, 6.425, 3.771], [9.331, 2.085, 7.674], [5.6, 0.393, 4.347], [6.581, 3.346, 4.358], [8.504, 8.439, 4.577], [0.742, 4.716, 6.167], [3.271, 7.262, 2.497], [7.574, 2.497, 1.104]], "Hf": [[2.55, 1.699, 4.946], [1.023, 4.976, 1.976], [3.74, 5.177, 5.052], [1.672, 7.642, 7.5], [1.016, 7.122, 4.228], [8.662, 9.537, 7.368], [3.927, 8.451, 5.22], [6.298, 1.75, 8.67]], "N": [[7.324, 5.596, 7.325], [1.83, 2.765, 1.126], [6.408, 8.3, 7.896], [2.568, 5.681, 3.278], [7.43, 4.079, 0.172], [5.371, 4.759, 3.593], [4.412, 8.61, 9.596], [1.413, 0.901, 3.333], [2.753, 8.024, 0.925], [7.578, 7.587, 3.238], [2.447, 6.81, 5.775], [2.42, 3.708, 5.82], [8.967, 5.057, 2.319], [2.118, 3.648, 9.072], [10.331, 4.638, 10.429], [6.475, 1.313, 0.189], [3.892, 0.255, 1.03], [0.384, 5.92, 7.542], [8.359, 6.808, 0.333], [10.288, 8.811, 4.289], [0.338, 6.93, 2.204], [9.408, 1.993, 1.055], [5.464, 3.679, 8.502], [5.339, 6.768, 5.548], [0.124, 9.768, 1.527], [10.098, 5.581, 4.93], [0.007, 1.364, 9.106]], "O": [[0.429, 7.534, 9.909], [7.944, 0.65, 8.211], [5.687, 9.106, 4.459], [3.746, 2.359, 3.184], [6.041, 0.112, 2.636], [0.367, 9.289, 7.457], [8.953, 7.58, 8.21], [2.649, 8.461, 3.669], [9.563, 0.992, 6.329], [7.76, 2.971, 7.491], [6.293, 9.047, 0.852], [5.009, 0.564, 7.907], [8.141, 7.454, 5.985], [4.45, 3.689, 0.654], [8.949, 9.389, 9.82], [3.377, 8.935, 7.046], [2.616, 6.467, 8.767], [0.132, 3.294, 7.091], [5.004, 7.395, 2.674], [3.969, 0.354, 5.008], [2.05, 1.216, 6.948], [2.519, 5.337, 0.489], [6.712, 1.587, 4.904], [8.351, 3.449, 4.562], [2.088, 9.928, 9.51], [0.257, 3.52, 3.398], [6.538, 2.746, 2.559], [5.299, 6.259, 10.213], [7.932, 9.848, 5.438], [9.367, 0.807, 3.524], [5.738, 3.84, 5.882]], "Si": [[3.278, 9.456, 0.053], [9.382, 4.461, 3.849], [9.281, 7.792, 9.762], [6.599, 7.032, 6.736], [2.857, 3.72, 0.113], [5.63, 0.184, 1.031], [0.15, 10.081, 3.215], [6.548, 4.107, 7.284], [8.73, 5.041, 0.538]]}}, "structure_relaxed_by_dft": {"cubic_cell_side_angstrom": 10.469, "positions_angstrom": {"Al": [[10.439, 1.994, 2.579], [4.943, 3.485, 2.385], [1.882, 2.9, 7.485], [4.826, 9.338, 8.022], [0.923, 8.21, 1.043], [1.132, 5.363, 9.187], [1.186, 0.238, 8.205], [6.117, 7.881, 9.859], [9.746, 0.335, 0.161], [6.214, 8.728, 2.681], [0.327, 2.791, 10.302], [3.608, 6.894, 10.147], [2.75, 1.372, 2.017], [5.805, 4.54, 10.044], [8.433, 1.093, 5.018], [9.09, 6.228, 7.014], [8.905, 6.925, 2.153], [6.076, 6.426, 3.79], [9.345, 2.084, 7.675], [5.611, 0.374, 4.361], [6.579, 3.352, 4.357], [8.499, 8.468, 4.57], [0.744, 4.712, 6.175], [3.269, 7.276, 2.508], [7.588, 2.488, 1.106]], "Hf": [[2.566, 1.702, 4.949], [1.025, 4.993, 1.993], [3.744, 5.188, 5.072], [1.686, 7.662, 7.538], [1.017, 7.133, 4.249], [8.666, 9.535, 7.362], [3.924, 8.46, 5.229], [6.318, 1.746, 8.68]], "N": [[7.348, 5.603, 7.297], [1.827, 2.765, 1.133], [6.41, 8.311, 7.908], [2.564, 5.701, 3.292], [7.442, 4.075, 0.172], [5.386, 4.761, 3.586], [4.403, 8.604, 9.609], [1.422, 0.9, 3.35], [2.743, 8.029, 0.934], [7.585, 7.586, 3.239], [2.471, 6.814, 5.788], [2.422, 3.717, 5.834], [8.991, 5.062, 2.313], [2.103, 3.651, 9.091], [10.348, 4.652, 10.436], [6.488, 1.301, 0.189], [3.886, 0.25, 1.026], [0.396, 5.938, 7.533], [8.374, 6.808, 0.329], [10.289, 8.825, 4.287], [0.328, 6.949, 2.227], [9.427, 2.004, 1.049], [5.478, 3.685, 8.509], [5.348, 6.774, 5.556], [0.133, 9.793, 1.528], [10.098, 5.585, 4.943], [0.007, 1.367, 9.113]], "O": [[0.432, 7.546, 9.916], [7.951, 0.65, 8.204], [5.695, 9.097, 4.463], [3.747, 2.372, 3.193], [6.034, 0.1, 2.639], [0.365, 9.299, 7.456], [8.967, 7.583, 8.21], [2.641, 8.475, 3.68], [9.578, 0.999, 6.326], [7.773, 2.974, 7.503], [6.287, 9.039, 0.85], [5.007, 0.568, 7.94], [8.157, 7.498, 5.994], [4.455, 3.679, 0.653], [8.962, 9.402, 9.82], [3.374, 8.939, 7.063], [2.618, 6.466, 8.792], [0.138, 3.3, 7.113], [4.998, 7.394, 2.693], [3.972, 0.339, 5.014], [2.049, 1.215, 6.947], [2.541, 5.34, 0.511], [6.707, 1.593, 4.906], [8.358, 3.446, 4.556], [2.085, 9.914, 9.495], [0.268, 3.53, 3.397], [6.551, 2.749, 2.557], [5.31, 6.256, 10.216], [7.936, 9.882, 5.431], [9.383, 0.824, 3.524], [5.741, 3.853, 5.886]], "Si": [[3.268, 9.451, 0.05], [9.391, 4.465, 3.85], [9.288, 7.799, 9.764], [6.609, 7.047, 6.738], [2.856, 3.721, 0.119], [5.629, 0.173, 1.029], [0.148, 10.098, 3.22], [6.561, 4.117, 7.288], [8.742, 5.041, 0.532]]}}, "run_times": ["melt and quench on the learned potential PET-MAD-S 1.6 (with VASP's single points, to correct its pressure), 6 runs (98 to 100 atoms): 6,258 to 7,041 s each on 4 vCPUs (AMD EPYC, Intel Xeon).", "r²SCAN+rVV10 relaxation in VASP, 6 runs (98 to 100 atoms): 199 to 615 s each on 16 vCPUs (AMD EPYC, Intel Xeon).", "r²SCAN response to a field in VASP, 4 runs (100 atoms): 523 to 1,147 s each on 16 vCPUs (AMD EPYC, Intel Xeon).", "r²SCAN+rVV10 force constants in VASP, 4 runs (100 atoms): 520 to 780 s each on 16 vCPUs (AMD EPYC, Intel Xeon).", "r²SCAN+rVV10 elastic constants in VASP, 6 runs (98 to 100 atoms): 817 to 1,054 s each on 16 vCPUs (AMD EPYC).", "HSE06 levels in VASP, 4 runs (100 atoms): 136 to 187 s each on 16 vCPUs (AMD EPYC).", "r²SCAN optical spectrum in VASP, 4 runs (100 atoms): 518 to 714 s each on 16 vCPUs (AMD EPYC)."]}